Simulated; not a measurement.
{"formula": "Ca5Bi3F", "space_group": "I4/mcm", "property": "relaxed structure and formation energy", "method": {"name": "r²SCAN+rVV10", "program": "dft", "known_error": "On compounds with a large volume per atom in our tests, it missed measured formation enthalpies by 0.06 eV per atom and volumes by 1.7% on average. Its competing phases and elements may have used one too. Put on one zero, their energies agreed within 0.13 meV per atom in nine of ten, but about one magnetic run in fifty ended in another state."}, "notes": ["A learned potential took the relaxation's first steps, and DFT finished it. No distortion of lower symmetry was looked for, except any that an order of spins or orbitals brings, so the crystal may be unstable against one.", "The values with spin–orbit coupling rest on a further run, with no atom moved. All the others leave it out. In our tests on four compounds of Pb, formation energies lay 0.12 eV per atom below measured enthalpies on average without the coupling, and 0.03 below with it.", "The hull is built from a list of measured and predicted phases of these elements, in the same method. Most of those were relaxed by a learned potential and then loosely by DFT, which in a few left the potential's cell as it was.", "Without spin–orbit coupling, which lowers free atoms of Tl, Pb, Bi and Po, the cohesive energy is too high.", "A label such as Ca1 counts that element's sites, in the structure's order.", "The formation energy is relative to fcc Ca, rhombohedral Bi and F₂ molecules.", "Our list of phases has no other structure of this formula, so none was compared.", "Without spin–orbit coupling, the gap in r²SCAN+rVV10 of a compound of Pb, Bi or Po can be far wider than the real one, as it is in PbTe and Bi₂Te₃.", "With spin–orbit coupling a gap in r²SCAN+rVV10 is usually too narrow, so it needn't be nearer the real one than the gap without."], "caution": "Some of these results are doubtful; see the notes after them.", "values": {"formation_energy_eV_per_atom": -1.619, "energy_above_hull_meV_per_atom": 0, "cohesive_energy_eV_per_atom": 3.8, "band_gap_eV": 0.44, "gap_is_direct": true, "least_direct_gap_eV": 0.44, "density_g_per_cm3": 5.45, "volume_Å3_per_atom": 28.64, "magnetic_order": "none", "formation_energy_with_spin_orbit_eV_per_atom": -1.597, "band_gap_with_spin_orbit_eV": 0.0, "dimensions_of_bonding": 3, "is_polar": false, "nearest_neighbours_Å": {"Ca–F": 2.33, "Ca–Bi": 3.1}, "neighbours": {"Ca1": "6 Bi (4 at 3.24 and 2 at 3.48 Å) and 8 Ca at 3.84 Å", "Ca2": "1 F at 2.33 Å, 5 Bi (1 at 3.10, 2 at 3.28 and 2 at 3.62 Å) and 7 Ca at 3.57 to 3.96 Å", "Bi1": "10 Ca (2 at 3.48 and 8 at 3.62 Å)", "Bi2": "8 Ca (2 at 3.10, 2 at 3.24 and 4 at 3.28 Å)", "F": "4 Ca at 2.33 Å [FCa₄ tetrahedron, angles 100 to 115°]"}, "shortest_distances_of_other_pairs_Å": {"Bi–Bi": 3.82}, "lowest_mixture_of_other_formulas": [{"formula": "Ca3Bi2", "space_group": "Pnma", "share_of_atoms": 0.833, "formation_energy_eV_per_atom": -1.056, "structure_is_from": "our own calculations"}, {"formula": "CaF2", "space_group": "Fm-3m", "share_of_atoms": 0.167, "formation_energy_eV_per_atom": -4.289, "structure_is_from": "the Materials Project"}], "energy_above_that_mixture_meV_per_atom": -24}, "structure": {"cell": {"a": 8.601, "c": 13.937}, "sites": [["Ca", "4c", 0, 0, 0], ["Ca", "16l", 0.1466, 0.6466, 0.1421], ["Bi", "4a", 0, 0, 0.25], ["Bi", "8h", 0.3429, 0.8429, 0], ["F", "4b", 0, 0.5, 0.25]], "relaxed_in": "r²SCAN+rVV10", "before_relaxation": {"source": "a guess, made by putting other elements into another crystal's structure, and relaxing or resizing it with learned potentials", "space_group": "I4/mcm", "cell": {"a": 8.658, "c": 14.005}, "sites": [["Ca", "4c", 0, 0, 0], ["Ca", "16l", 0.1449, 0.6449, 0.1409], ["Bi", "4a", 0, 0, 0.25], ["Bi", "8h", 0.3416, 0.8416, 0], ["F", "4b", 0, 0.5, 0.25]]}}, "notes_on_the_results": {"notes": ["With a gap as narrow as this crystal's, r²SCAN+rVV10 can put the wrong valley lowest, as it does in Ge.", "The relaxed crystal is itself among the listed phases, one built by analogy with a form of Ca₅Ge₃F.", "No moments survive from a start with parallel spins.", "The band gap is direct, at Γ.", "With spin–orbit coupling any gap is at most 0.02 eV."]}, "run_times": {"relaxation_and_ground_state": ["The learned potential PET-MAD, first guess at the structure, which DFT may not use (18 atoms): 15 s on 4 vCPUs (AMD EPYC).", "r²SCAN+rVV10 single point, 3 runs (18 atoms): from 9 s (3×3×3 k-mesh) to 18 s (16 k-points, spin-polarised) on 4 vCPUs (AMD EPYC), summing to 40 s.", "r²SCAN+rVV10 relaxation (18 atoms, 75 k-points, 5 steps): 11 s on 16 vCPUs (AMD EPYC).", "r²SCAN+rVV10 single point with band energies (18 atoms, 75 k-points, bands at 49 k-points): 17 s on 16 vCPUs (AMD EPYC).", "r²SCAN+rVV10 single point with band energies (18 atoms, 75 k-points, bands at 3 k-points): 14 s on 4 vCPUs (AMD EPYC).", "r²SCAN+rVV10+SOC single point with band energies (18 atoms, 3×3×3 k-mesh, bands at 8 k-points): 23 s on 16 vCPUs (AMD EPYC).", "Together these used 18 vCPU-minutes."]}}